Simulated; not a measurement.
{"formula": "K3PaTe4", "space_group": "Cmmm", "property": "spin–orbit splittings at the band edges", "method": {"name": "r²SCAN with spin–orbit coupling", "program": "dft", "known_error": "In our tests on 11 semiconductors with no atom heavier than tellurium, r²SCAN's split-off energies were typically 5% under the measured ones (in Carrier and Wei, arXiv:cond-mat/0403409), while its gaps are usually too narrow, and its spin splittings have had only one test against measurement (Sakano et al., arXiv:1205.3005)."}, "notes": ["The bands, and so the gap, were made self-consistent with spin–orbit coupling, with no atom moved.", "The crystal has an inversion, which with time reversal keeps every level twofold, so no band's spins are split.", "Coordinates of k are in the reciprocal axes of the conventional cell.", "The remaining notes are on the crystal's structure and ground state.", "Few compounds of Pa have been made, so a missing competing phase is likelier than usual.", "Without spin–orbit coupling, a narrow gap in r²SCAN+rVV10 of a compound of Sb, Te, Hg or Tl can be too wide as well as too narrow.", "With spin–orbit coupling a gap in r²SCAN+rVV10 is usually too narrow, so it needn't be nearer the real one than the gap without."], "caution": "Some of these results are doubtful; see the notes after them.", "structure": {"cell": {"a": 9.838, "b": 13.463, "c": 4.628}, "sites": [["K", "2a", 0, 0, 0], ["K", "4f", 0.25, 0.25, 0.5], ["Pa", "2b", 0.5, 0, 0], ["Te", "4h", 0.2915, 0, 0.5], ["Te", "4i", 0, 0.2825, 0]], "relaxed_in": "r²SCAN+rVV10", "starting_structure": "a calculated one from the Alexandria database"}, "values": {"r²SCAN_gap_without_the_coupling_eV": 0.88, "r²SCAN_gap_with_the_coupling_eV": 0.61, "valence_top_at": "zone-boundary point k = (0, 1, 0)", "conduction_bottom_at": "near k = (0.33, 0, 0.5)", "valence_spin_splitting_meV": 0, "valence_spin_splitting_coefficient_α_eV_Å": 0, "conduction_spin_splitting_meV": 0, "conduction_spin_splitting_coefficient_α_eV_Å": 0}, "ground_state": {"method": "r²SCAN+rVV10", "program": "dft", "energy_above_hull_meV_per_atom": 32, "magnetic_order": "none"}, "notes_on_the_results": {"notes": ["In so narrow a gap the coupling may have inverted the bands, which this calculation doesn't check.", "Without the coupling, the conduction edge at the zone-boundary point k = (0, 1, 0.5) has three levels within 229 meV. With it, the second pair of levels there lies 433 meV higher than the first, and the third 694 meV higher. The closest fit to one threefold level has a split-off energy of 535 meV. That doesn't count as a value, since they may be unrelated f levels of Pa.", "Without the coupling, the valence edge isn't a threefold level that lies clear of the other bands, so it gets no split-off energy.", "The remaining notes are on the crystal's structure and ground state.", "The crystal lies 32 meV per atom above another structure of this formula, one built by analogy with a form of Na₃PaTe₄, in space group P2/c."]}, "run_times": {"this_property": ["r²SCAN single point, 2 runs (8 atoms): 10 s (32 k-points) and 19 s (120 k-points) on 4 vCPUs (Intel Xeon).", "r²SCAN single point with band energies (8 atoms, 80 k-points, bands at 88 k-points): 17 s on 16 vCPUs (Intel Xeon).", "r²SCAN single point with band energies (8 atoms, 80 k-points, bands at 23 k-points): 23 s on 4 vCPUs (Intel Xeon).", "r²SCAN+SOC single point with band energies (8 atoms, 54 k-points, with a search for the band edges over many further k-points): 22 s on 16 vCPUs (Intel Xeon).", "Together these used 14 vCPU-minutes."]}}